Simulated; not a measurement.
{"formula": "CoNiP2", "space_group": "Pmc2_1", "property": "altermagnetism and spin splitting", "method": {"name": "r²SCAN", "program": "dft", "known_error": "Its classing of a given order agreed with a second analysis for all 137 antiferromagnets in our tests, so it is as sure as the calculated order and structure."}, "notes": ["The remaining notes are on the crystal's structure and ground state.", "r²SCAN puts the magnetic metals Cr, Fe and Co too low in energy beside many of their compounds, so one that has been made can seem unstable, most of all where that element is among its competing phases."], "caution": "The crystal's structure or ground state is in some doubt; see the notes after the results.", "structure": {"cell": {"a": 3.326, "b": 5.738, "c": 4.956}, "sites": [["Co", "2a", 0, 0.037, 0], ["Ni", "2b", 0.5, 0.4655, 0.0094], ["P", "2a", 0, 0.3247, 0.3], ["P", "2b", 0.5, 0.1635, 0.7126]], "relaxed_in": "r²SCAN", "starting_structure": "a guess, made by putting other elements into another crystal's structure, and relaxing or resizing it with learned potentials"}, "values": {"is_altermagnet": false, "largest_spin_moment_within_a_sphere_μB": 0.34}, "ground_state": {"method": "r²SCAN", "program": "dft", "energy_above_hull_meV_per_atom": 90, "magnetic_order": "antiferromagnetic"}, "notes_on_the_results": {"notes": ["In the calculated order, spins are parallel out to 2.51 Å, and opposed in all of the Co–Co pairs at 3.33 Å and in all at 4.17 Å. The real crystal's pattern can be another.", "It isn't an altermagnet, since a translation takes one spin's atoms to the other's, which makes the two spins' bands the same at every k-point. None of the orders that were searched is one.", "The remaining notes are on the crystal's structure and ground state.", "DFT often gives a metal weak moments that the real one lacks, so this one's may not be real."]}}